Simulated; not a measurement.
{"formula": "CdCr2O4", "space_group": "Fd-3m", "property": "relaxed structure and ground state", "method": {"name": "B3LYP", "program": "dft", "in_general": "The crystal is relaxed with density functional theory in a plane-wave PAW code, using B3LYP, a hybrid functional that was fitted to molecules, with a fifth of exact exchange, with spin. DFT starts from a learned potential's guess (PET-MAD or PET-OMat) where that lies near the starting structure, and from the starting structure too where the guess goes far. A few collinear magnetic orders are tried wherever a moment survives, and the relaxation keeps the starting symmetry unless such an order lowers it. All this is at 0 K, for perfectly ordered crystals, without zero-point energy, spin–orbit coupling, a Hubbard U or long-range dispersion forces. Here r²SCAN relaxes each crystal first and searches its magnetic orders. B3LYP then relaxes it again on a coarser k-mesh, and its energy is corrected to the usual mesh by the change that r²SCAN shows between the two. In HSE06, where we tested it, that leaves an error of about 2 meV per atom in an insulator, and up to 20 in a metal. Where both functionals give a crystal no moments and a gap of over 0.15 eV, and r²SCAN shows that the coarser mesh displaces its structure, that is corrected in the same way."}, "structure": {"origin_choice": 2, "cell": {"a": 8.679}, "sites": [["Cd", "8a", 0.125, 0.125, 0.125], ["Cr", "16d", 0.5, 0.5, 0.5], ["O", "32e", 0.2687, 0.2687, 0.2687]], "relaxed_in": "B3LYP", "starting_structure": "a measured one from the Crystallography Open Database", "before_relaxation": {"space_group": "Fd-3m", "origin_choice": 2, "cell": {"a": 8.596}, "sites": [["Cd", "8a", 0.125, 0.125, 0.125], ["Cr", "16d", 0.5, 0.5, 0.5], ["O", "32e", 0.2646, 0.2646, 0.2646]]}}, "values": {"volume_Å3_per_atom": 11.67, "density_g_per_cm3": 5.7, "formation_energy_eV_per_atom": -2.165, "band_gap_eV": 4.12, "least_direct_gap_eV": 4.3, "magnetic_order": "antiferromagnetic", "net_spin_moment_μB_per_formula_unit": 0.0, "largest_atomic_spin_moment_μB": 2.49}, "measured": ["Measured at an unlisted temperature: a = 8.596 Å (Raccah et al., Journal of Applied Physics, 1966; COD 9012052). The relaxed volume is 2.9% larger. In the measured cell, the relaxed fractional coordinates put every atom within 0.07 Å of its measured place."], "notes_on_the_results": {"notes": ["Relaxed CdCr₂O₄: space group Fd-3m, 14 atoms in the primitive cell, 11.67 Å³ per atom, 5.70 g/cm³", "Neighbours: Cd has 4 O at 2.16 Å [CdO₄ tetrahedron]. Cr has 6 O at 2.02 Å [CrO₆ octahedron, angles 80 to 100°]. O has 3 Cr at 2.02 Å and 1 Cd at 2.16 Å. The shortest Cr–Cr distance is 3.07 Å, Cd–Cr 3.60 Å and Cd–Cd 3.76 Å.", "Formation energy: −2.165 eV per atom, from hcp Cd (space group P6_3/mmc), antiferromagnetic bcc Cr (space group Im-3m) and O₂ molecules.", "Magnetism: antiferromagnetic, with no net moment. Spins are opposed in 1/3 of the Cr–Cr pairs at 3.07 Å. The spins form (100) layers 2.2 Å apart, two up and two down. The moments within atomic spheres, whose radii are about 0.4 of each atom's shortest bond and so grow with it, are Cr ±2.49 μB. r²SCAN searched the magnetic orders from six collinear starts, and its best with opposed spins was then relaxed in B3LYP, as were parallel spins. In B3LYP it lies 2.8 meV per Cr below them. In r²SCAN itself, the best order with opposed spins lies 1.6 meV per Cr below parallel spins.", "This order strains the crystal by up to 0.3%, which is averaged out in the structure above.", "r²SCAN had relaxed the crystal to 11.40 Å³ per atom.", "Band gap (B3LYP): 4.12 eV, indirect. The least direct gap is 4.30 eV. That is in the zone of the magnetic cell, which is twice as large as the crystal's primitive cell and folds its bands. On this structure r²SCAN's gap is 2.23 eV, and its least direct gap is 2.32 eV."]}, "run_times": {"this_calculation": ["r²SCAN single point, 12 runs: from 7 s (14 atoms, 4×4×4 k-mesh, light settings) to 67 s (28 atoms, 32 k-points, spin-polarised) on 4 vCPUs (Intel Xeon), summing to 6.6 min.", "r²SCAN single point, 2 runs (28 atoms, 108 k-points, spin-polarised): 24 to 25 s each on 16 vCPUs (AMD EPYC).", "r²SCAN relaxation (14 atoms, 4×4×4 k-mesh, spin-polarised, 5 steps): 55 s on 4 vCPUs (Intel Xeon).", "r²SCAN relaxation, 2 runs (spin-polarised): 21 s (14 atoms, 4×4×4 k-mesh, 4 steps) and 47 s (28 atoms, 36 k-points, 5 steps) on 16 vCPUs (AMD EPYC).", "B3LYP single point, 2 runs (28 atoms, 32 k-points, spin-polarised): 2.6 to 3.1 min each on 32 vCPUs (Intel Xeon).", "B3LYP single point, 2 runs (14 atoms, 4×4×4 k-mesh, spin-polarised): 36 to 40 s each on 16 vCPUs (AMD EPYC).", "PBEsol+U single point, 2 runs (spin-polarised): 6 s (14 atoms, 16 k-points) and 20 s (28 atoms, 8 k-points) on 4 vCPUs (Intel Xeon).", "B3LYP relaxation (28 atoms, 32 k-points, spin-polarised, 4 steps): 7.5 min on 32 vCPUs (Intel Xeon).", "B3LYP relaxation (14 atoms, 4×4×4 k-mesh, spin-polarised, 4 steps): 95 s on 16 vCPUs (AMD EPYC).", "r²SCAN single point with band energies, 2 runs (28 atoms, 108 k-points, spin-polarised): 31 s (bands at 9 k-points) and 55 s (bands at 42 k-points) on 16 vCPUs (AMD EPYC).", "B3LYP single point with band energies (28 atoms, 32 k-points, bands at 1 k-point, spin-polarised): 3.3 min on 16 vCPUs (AMD EPYC).", "Together these used 10 vCPU-hours."]}}